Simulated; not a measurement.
{"material": "amorphous AlDyO₃ on GaN", "family": "amorphous insulators on GaN and silicon carbide", "design": {"channel": "GaN", "host": "Al", "guest": "Dy", "share": 0.5, "nitrogen": 0}, "what": "band alignment of amorphous AlDyO₃ on GaN(0001)", "method": "The line-up is the mean of 10 stacks in r²SCAN, and the insulator's edges are the median of 6 vibrating cells in dielectric-dependent PBE0. All were quenched with the learned potential PET-MAD. The channel's edges are HSE06's, with spin–orbit coupling. The code is our DFT code, but for the channel's lattice and spin–orbit shift and the permittivity, which are VASP's. The interfaces are abrupt, with no interlayer. A stack has a gap if r²SCAN gives it over 0.3 eV at its one k-point. The others are averaged in, and the barriers are unsound if they are the majority. The optical permittivity is from r²SCAN in VASP.", "check_against_measurements": {"summary": "Barriers for holes were compared with 18 photoemission values from three groups, mostly of simple oxides on GaN. A change of insulator within one group's values was 0.63 eV off, against 1.03 eV for predicting no change, but among the metal oxides alone it was hardly better than predicting no change. Barriers for electrons failed the same check (1.6 eV off, no better than no change), and oxynitrides, the interface's own dipole and the other properties are unchecked.", "properties": {"barrier for holes": {"bar": "missed, with an error in a change of 0.63 eV, where 0.5 was allowed and predicting no change gives 1.03", "least_change_taken_as_resolved": "0.65 eV"}}, "failed": {"barrier for electrons": "an error in a change of 1.63 eV, against a bar of 0.50 and 1.60 for predicting no change"}}, "known_limit": "Against 12 measured cases on GaN and SiC, ten of this method's conduction edges were within about 0.8 eV, as often high as low. MgO's was about 3 eV too low, and that of an oxide of Al and Ti 1.5 eV too high. So a change in the barrier for electrons between insulators was no better than predicting none. Where our DFT code holds a lanthanide's 4f shell in the core, it uses pslibrary's PAW files with an added f projector. That projector was set by agreement with VASP, so a repeat in VASP isn't wholly independent.", "caveats": ["The learned potential treated Dy as Y. DFT has Dy with its 4f shell in the core, so the edges leave out any 4f levels.", "By our own rule, a cell is partly crystallised if its cations' strongest Bragg peak is over half a perfect crystal's. Glassy ones have 0.15 to 0.4 of it, and some lie between.", "The hybrid's gaps of these glasses can miss those of real films by about 2 eV either way. Silica's is 9.9 eV against a measured 8.9 (Afanas'ev and Stesmans, 2000), and MgO's barriers on GaN are 2.3 eV for holes and 0.1 for electrons, against a measured 1.2 and 2.8 (Supardan and colleagues, 2019)."], "against_photoemission": "This very pair wasn't compared. In the check's Al₂O₃ on GaN, the insulator's conduction edge over the channel's valence edge is 0.13 eV above the median of 3 series of measurements (whose values span 0.8 eV), and the barrier for holes is within 0.1 eV of the median of 2 series of measurements (whose values span 0.8 eV). In the check's Al₀.₆₄Ti₀.₃₆O₁.₆₈ on GaN, the insulator's conduction edge over the channel's valence edge is 1.55 eV above one group's measured value, and the barrier for holes is 0.66 eV above one group's measured value. This design may miss by another amount.", "percent_of_stacks_with_a_gap": 100.0, "channel_gap_ev": 3.154, "values": {"electron_barrier_ev": 1.725, "hole_barrier_ev": 1.422, "insulator_gap_ev": 6.302, "density_g_cm3": 5.962, "optical_permittivity": 3.272}, "standard_errors_of_sampling": {"electron_barrier_ev": 0.134, "hole_barrier_ev": 0.12, "insulator_gap_ev": 0.061, "density_g_cm3": 0.063, "optical_permittivity": 0.022}, "partly_crystallised_but_counted_with_the_rest": {"stacks": "0 of 10", "cells_of_the_glass": "0 of 6"}, "definitions": "The barrier for holes is the channel's valence edge less the insulator's, and that for electrons is the insulator's conduction edge less the channel's. By our own rule, the glass's valence edge passes over one filled level for every 20 anions, which in oxides usually puts it 0.2 to 0.7 eV under the highest, and with nitrogen can put it further. Its conduction edge passes over up to as many empty levels that are spread over fewer than ten atoms.", "run_times": ["r²SCAN and HSE06 on the channel's crystal in our DFT code (4 atoms): 11 s on 16 vCPUs (Intel Xeon).", "melt, quench and vibrations of the glass with PET-MAD, 6 runs (110 atoms): 908 to 1,233 s each on 4 vCPUs (Intel Xeon).", "r²SCAN relaxation of the glass in our DFT code, 6 runs (110 atoms): 151 to 735 s each on 16 vCPUs (AMD EPYC, Intel Xeon).", "levels of the glass in our DFT code, once with HSE06 and twice with dielectric-dependent PBE0, 6 runs (110 atoms): 207 to 403 s each on 16 vCPUs (AMD EPYC, Intel Xeon).", "melt and quench of the insulator on the channel with PET-MAD, 10 runs (292 atoms): 682 to 1,848 s each on 16 vCPUs (AMD EPYC, Intel Xeon).", "r²SCAN relaxation of the stack in our DFT code, 10 runs (382 atoms): 296 to 833 s each on 16 vCPUs (AMD EPYC, Intel Xeon)."]}